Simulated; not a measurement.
{"formula": "NbO2", "space_group": "I4_1/a", "property": "band gap under pressure", "method": {"name": "r²SCAN, from cells of slightly less and more volume with the shape and atoms relaxed, at 0 K", "program": "dft", "known_error": "In our tests of r²SCAN on nine mostly stiff crystals without moments, the gap's dE/d ln V was on average 1.0 eV from the measured one and its dE/dP 7 meV per GPa, though a soft crystal's error per GPa can be many times that."}, "notes": ["The remaining notes are on the crystal's structure and ground state.", "A crystal with this formula and space group has been made, but this one began from another, predicted structure, and needn't have the same arrangement of atoms."], "caution": "Some of these results are doubtful; see the notes after them.", "values": {"gap_slope_with_pressure_meV_per_GPa": -2.3, "gap_slope_with_log_volume_eV": 0.53, "least_direct_gap_slope_with_log_volume_eV": 1.4, "hydrostatic_bulk_modulus_GPa": 229}, "measured": ["Measured on NbO2 (tetragonal, I41/a): bulk modulus 234.55 GPa (298 K, isothermal, Hill average from single-crystal constants, ultrasonic pulse).", "Measured on NbO2 (distorted rutile (alpha), I41/a): bulk modulus 230 GPa (powder, equation of state from x-ray diffraction).", "Measured on NbO2 (tetragonal, I41/a): bulk modulus 234.19 GPa (296 K, isothermal, Hill average from single-crystal constants, ultrasonic pulse)."], "structure": {"origin_choice": 2, "cell": {"a": 9.688, "c": 5.991}, "sites": [["Nb", "16f", 0.0115, 0.0078, 0.2767], ["O", "16f", 0.1027, 0.4012, 0.0078], ["O", "16f", 0.1094, 0.3851, 0.4868]], "relaxed_in": "r²SCAN", "starting_structure": "a calculated one from the Open Quantum Materials Database"}, "ground_state": {"method": "r²SCAN", "program": "dft", "energy_above_hull_meV_per_atom": 0, "band_gap_eV": 0.51, "magnetic_order": "none"}, "notes_on_the_results": {"notes": ["With 2% less and more volume (steps of 0.02 in ln V), and the shape and atoms relaxed, the pressure changes by +4.80 and −4.37 GPa, which is a bulk modulus of 229 GPa. Each 1% of volume changes a by 0.37% and c by 0.26%.", "The r²SCAN gap changes by −8 meV when squeezed and by +13 meV when stretched, so dE/d ln V is 0.53 eV and dE/dP is −2.3 meV per GPa. The two sides differ, so that slope is rough.", "The least direct gap changes by −27 meV when squeezed and by +30 meV when stretched, so its dE/d ln V is 1.40 eV and its dE/dP is −6.1 meV per GPa.", "A slope of under 1 eV in the volume is within the method's error, so even its sign is unsure.", "The remaining notes are on the crystal's structure and ground state.", "At its size, the gap in r²SCAN is typically 20 to 40% too narrow, by our tests, and can be under half the real one."]}, "run_times": {"this_property": ["r²SCAN relaxation in a fixed cell, 5 runs (24 atoms, 160 k-points): from 9 s (1 step) to 25 s (8 steps) on 16 vCPUs (AMD EPYC), summing to 88 s.", "r²SCAN single point with band energies, 3 runs (24 atoms, 96 k-points, bands at 40 k-points): 7 to 9 s each on 16 vCPUs (AMD EPYC), summing to 24 s.", "Together these used 30 vCPU-minutes."]}}